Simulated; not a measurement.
{"formula": "Sc3PtAuIn3", "space_group": "P-6", "property": "optical response and colour of a metal", "method": {"name": "r²SCAN", "program": "dft", "known_error": "In our tests on 21 metals, its reflectance near 633 nm missed the measured one by 4 percentage points in the median, but by 19 to 28 in copper, TiN and AuAl₂, and in an earlier test by 38 in VN."}, "notes": ["The spectrum is that of independent particles, without local fields or spin–orbit coupling. The free electrons' damping isn't calculated, but taken as 0.1 eV. The transitions between bands are smeared by 0.1 eV, and their lifetimes, which would smooth peaks and dips, are left out.", "A reflectance is a flat surface's at normal incidence, and the colour is that of its mirror reflection in daylight. They and ε are means over polarisations. The film is free-standing and has that mean ε, and the sunlight is AM1.5G. The sphere is far smaller than the wavelength, and a value for a range is a mean over photon energy.", "The lowest plasmon is taken as the first energy at which ε₁ rises through zero with an ε₂ under 2, or under 5 if that zero is sharp. The strongest peak of energy loss can lie far higher. Over 8 eV ε₁ often grazes zero, so the plasmon can be many eV wide, and another zero could have counted. Its energy hasn't been tested against measurement."], "values": {"unscreened_plasma_energy_of_free_electrons_eV": 4.13, "least_unscreened_plasma_energy_over_polarisations_eV": 2.98, "polarisation_of_plasmon_and_onset": "along c", "lowest_plasmon_eV": 12.54, "interband_onset_eV": null, "reflectance_percent": {"450 nm": 48, "550 nm": 54, "633 nm": 58, "650 nm": 60}, "permittivity_at_633_nm": {"ε1": -4.2, "ε2": 19}, "interband_ε2": {"0.5 eV": 39, "0.75 eV": 45, "1 eV": 46, "1.25 eV": 36, "1.5 eV": 27, "2 eV": 19, "3 eV": 14, "5 eV": 7.8}, "plasmonic_quality_−ε1/ε2_at_633_nm": 0.22, "colour_CIELAB": {"L*": 79, "a*": 2, "b*": 6, "C*": 6}, "sunlight_absorbed_by_an_opaque_piece_percent": 39, "daylight_through_a_10_nm_film_percent": 25, "width_of_hyperbolic_range_eV": 0.0, "absorption_of_a_small_sphere_in_water_um2_per_um3": {"400 to 700 nm": 17, "700 to 1350 nm": 4.1}, "mean_interband_ε2_from_800_to_2500_nm": 40}, "structure": {"cell": {"a": 7.512, "c": 3.387}, "sites": [["Sc", "3j", 0.0761, 0.3188, 0], ["Pt", "1b", 0, 0, 0.5], ["Au", "1d", "1/3", "2/3", 0.5], ["In", "3k", 0.4342, 0.3361, 0.5]], "relaxed_in": "r²SCAN", "starting_structure": "a calculated one from the Open Quantum Materials Database"}, "ground_state": {"method": "r²SCAN", "program": "dft", "energy_above_hull_meV_per_atom": 0, "magnetic_order": "none"}, "notes_on_the_results": {"notes": ["The free electrons' plasma energy is 4.13 eV (3.0 across c and 5.8 along c). The plasmon is given for light polarised along c, where the crystal conducts best. That polarisation's ε₁ first rises through zero at 2.42 eV, but with an ε₂ of 9.3 that is too damped to count as a plasmon. The lowest zero that is sharp, or has little loss, is the plasmon at 12.54 eV.", "For light polarised along c, the ε₂ of the transitions between bands is already over 1 at 0.3 eV, the lowest energy that is looked at, so no onset is given. A clear window, in which it stays under 1 just above the plasmon, is looked for only where the plasmon lies under 5 eV.", "The absorption of a small sphere of it in water has no strong, clear peak between 0.5 and 5 eV, but rises to 71 μm² per μm³ by 5 eV. The sphere's plasmon needs ε₁ near −3.5 and a small ε₂.", "From 0.39 eV to 1.37 eV, ε₁ is negative for one polarisation and positive for another, and that is the widest of several such stretches. But to count as hyperbolic it has to be larger in size than ε₂ in both, and no such range is 0.05 eV wide. Within that stretch it comes nearest at 0.85 eV, where ε is 20 + 47i across c and −33 + 48i along c."]}, "run_times": {"this_property": ["r²SCAN single point with independent-particle optics (8 atoms, 468 k-points, 125 bands, k·p interpolation between the k-points): 1.7 min on 4 vCPUs (AMD EPYC)."]}}